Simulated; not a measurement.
{"formula": "Zn2GeF8", "space_group": "C2/m", "property": "electric field gradients and quadrupole couplings", "method": {"name": "r²SCAN", "program": "dft", "known_error": "In our tests on 74 crystals, 83 quadrupole couplings of various elements lay typically 10% from the measured ones, and within 25% four times in five, though small ones can be far off."}, "notes": ["The gradients are for atoms at rest. Vzz is the tensor's principal value of largest size. A coupling is the size of eQVzz/h, for the isotope's tabulated quadrupole moment Q (Stone, IAEA, INDC(NDS)-0833, 2021). A site's number counts its element's sites in the structure's order.", "The remaining notes are on the crystal's structure and ground state.", "The gap of a halide in r²SCAN is typically 25 to 35% too narrow, by our tests."], "values": {"sites": {"Zn": {"Vzz_1e21_V_per_m2": -3.74, "asymmetry": 0.32, "Vzz_axis": "along a (towards a neighbouring F)", "isotope": "67Zn", "quadrupole_coupling_size_MHz": 11.0, "highest_NQR_line_MHz": 3.25}, "Ge": {"Vzz_1e21_V_per_m2": 2.64, "asymmetry": 0.14, "isotope": "73Ge", "quadrupole_coupling_size_MHz": 12.5, "highest_NQR_line_MHz": 2.08}, "F1": {"Vzz_1e21_V_per_m2": 16.8, "asymmetry": 0.15}, "F2": {"Vzz_1e21_V_per_m2": -9.04, "asymmetry": 0.66}, "F3": {"Vzz_1e21_V_per_m2": 16.7, "asymmetry": 0.11}}}, "structure": {"cell": {"a": 8.918, "b": 6.625, "c": 4.235, "beta": 90.51}, "sites": [["Zn", "4i", 0.3775, 0, 0.7498], ["Ge", "2a", 0, 0, 0], ["F", "4i", 0.1582, 0, 0.737], ["F", "4i", 0.3986, 0, 0.2568], ["F", "8j", 0.0961, 0.1926, 0.223]], "relaxed_in": "r²SCAN", "starting_structure": "a calculated one from the Alexandria database"}, "ground_state": {"method": "r²SCAN", "program": "dft", "energy_above_hull_meV_per_atom": 64, "magnetic_order": "none"}, "run_times": {"this_property": ["r²SCAN single point with electric field gradients (11 atoms, 288 k-points): 15 s on 4 vCPUs (AMD EPYC)."]}}